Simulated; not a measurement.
{"formula": "Zn2TeF8", "space_group": "C2/m", "property": "refractive index and optical absorption", "method": {"name": "r²SCAN by independent particles, moved to HSE06's gap, without excitons, local fields, phonons or spin–orbit coupling", "program": "dft", "known_error": "In our tests on 54 crystals with direct gaps over 1.2 eV, it missed the refractive index measured below the gap by 3% on average, while Abbe numbers were about a quarter too high, and absorption near the edge was often only half the measured."}, "notes": ["If p, d or f levels of Te form a band edge, spin–orbit coupling mixes them, which can brighten a weak or forbidden transition, though not one that parity forbids, and can shrink the spread between polarisations.", "The onsets share the error of HSE06's gap. In our tests on 31 oxides and halides of Zn, Cd, Ga, In, Ge, Sn or Sb, HSE06's gap was nearly always narrower than the measured one, by 0.55 eV on average.", "Coordinates of k are in the reciprocal axes of the conventional cell.", "The remaining notes are on the crystal's structure and ground state.", "The gap of a halide in r²SCAN is typically 25 to 35% too narrow, by our tests."], "caution": "Some of these results are doubtful; see the notes after them.", "values": {"refractive_index_at_long_wavelengths": 1.69, "electronic_permittivity": 2.85, "refractive_index_at_589_nm": 1.72, "refractive_index_at_589_nm_by_polarisation": {"nearly perpendicular to the ab plane": 1.7, "along b": 1.73, "at 9° from a": 1.74}, "birefringence_at_long_wavelengths": 0.045, "birefringence_at_589_nm": 0.039, "abbe_number": 28, "onset_of_direct_absorption_at_1_per_μm_eV": 4.52, "onset_above_band_gap_eV": 0.65, "onset_of_direct_absorption_at_10_per_μm_eV": 4.7, "direct_absorption_at_589_nm_per_μm": 0, "efficiency_of_an_ideal_solar_cell_0.5_μm_thick_by_direct_absorption_percent": 0.0}, "structure": {"cell": {"a": 9.653, "b": 7.119, "c": 4.197, "beta": 91.54}, "sites": [["Zn", "4i", 0.3835, 0, 0.7388], ["Te", "2a", 0, 0, 0], ["F", "4i", 0.1802, 0, 0.739], ["F", "4i", 0.4073, 0, 0.2459], ["F", "8j", 0.1016, 0.215, 0.2476]], "relaxed_in": "r²SCAN", "starting_structure": "a calculated one from the Alexandria database"}, "ground_state": {"method": "r²SCAN", "program": "dft", "energy_above_hull_meV_per_atom": 130, "magnetic_order": "none"}, "notes_on_the_results": {"notes": ["Every transition is moved up by 1.02 eV, which makes the least direct gap 4.52 eV, as in HSE06. The band gap in HSE06 is 3.88 eV, and without phonons nothing is absorbed between the two.", "The transition across r²SCAN's least direct gap, at the zone-boundary point k = (0, 0, 0.5), is weak: its Kane energy 2|p|²/m is 0.56 eV, as a mean over polarisations. The first transition at that point whose mean Kane energy is 1 eV or more lies 2.34 eV higher.", "Some polarisation reaches 1 per μm at 4.52 eV, and at 5.29 eV all of them do, a spread of 0.77 eV. The first polarisation lies along c and the last along b, 90° apart.", "Up to 12 eV, the mean ε₂, smoothed by 0.1 eV, has peaks of 1.5 at 4.9 eV, 3.5 at 6.7 eV, 2.1 at 8.5 eV and 2.1 at 9.5 eV.", "Spin–orbit coupling, which is left out, narrows the least direct gap by 0.07 eV, and may move the onsets by as much."]}, "run_times": {"this_property": ["HSE06 single point with band energies (11 atoms, 75 k-points, bands at 4 k-points): 18 s on 16 vCPUs (AMD EPYC).", "r²SCAN single point with independent-particle optics (11 atoms, 120 k-points, 60-point k-mesh for the optics, 81 bands, k·p interpolation between the k-points): 32 s on 4 vCPUs (AMD EPYC).", "r²SCAN single point with independent-particle optics (11 atoms, 120 k-points, 1 k-point for the optics, 20 empty bands): 14 s on 4 vCPUs (AMD EPYC).", "Together these used 7.9 vCPU-minutes."]}}